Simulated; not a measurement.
{"material": "amorphous La₀.₅Ti₀.₅O₁.₀₇N₀.₄₆ on GaN", "family": "amorphous insulators on GaN and silicon carbide", "design": {"channel": "GaN", "host": "La", "guest": "Ti", "share": 0.5, "nitrogen": 0.3}, "what": "one periodic stack of amorphous La₀.₅Ti₀.₅O₁.₀₇N₀.₄₆ and GaN(0001), with two interfaces", "formula": "Ga120La21Ti21H18N141O51", "method": "Quenched from the melt with the learned potential PET-MAD, and partly relaxed in r²SCAN with the channel's inner planes held. The barriers use this stack's line-up, HSE06 edges for the channel, and dielectric-dependent PBE0 edges for the vibrating glass. The channel is two mirrored halves, whose backs are capped with hydrogen and face each other across a gap.", "check_against_measurements": {"summary": "Barriers for holes were compared with 18 photoemission values from three groups, mostly of simple oxides on GaN. A change of insulator within one group's values was 0.63 eV off, against 1.03 eV for predicting no change, but among the metal oxides alone it was hardly better than predicting no change. Barriers for electrons failed the same check (1.6 eV off, no better than no change), and oxynitrides, the interface's own dipole and the other properties are unchecked.", "properties": {"barrier for holes": {"bar": "missed, with an error in a change of 0.63 eV, where 0.5 was allowed and predicting no change gives 1.03", "least_change_taken_as_resolved": "0.65 eV"}}, "failed": {"barrier for electrons": "an error in a change of 1.63 eV, against a bar of 0.50 and 1.60 for predicting no change"}}, "known_limit": "Against 12 measured cases on GaN and SiC, ten of this method's conduction edges were within about 0.8 eV, as often high as low. MgO's was about 3 eV too low, and that of an oxide of Al and Ti 1.5 eV too high. So a change in the barrier for electrons between insulators was no better than predicting none.", "caveats": ["By our own rule, a cell is partly crystallised if its cations' strongest Bragg peak is over half a perfect crystal's. Glassy ones have 0.15 to 0.4 of it, and some lie between.", "The hybrid's gaps of these glasses can miss those of real films by about 2 eV either way. Silica's is 9.9 eV against a measured 8.9 (Afanas'ev and Stesmans, 2000), and MgO's barriers on GaN are 2.3 eV for holes and 0.1 for electrons, against a measured 1.2 and 2.8 (Supardan and colleagues, 2019)."], "against_photoemission": "This very pair wasn't compared. In the check's La₂O₃ on GaN, the barrier for holes is 0.97 eV below one group's measured value. In the check's TiO₂ on GaN, the insulator's conduction edge over the channel's valence edge is 0.53 eV above one group's measured value, and the barrier for holes is 0.34 eV above one group's measured value. Nitrogen moves the valence edge, and this design may miss by another amount.", "quench_ps": 13.8, "partly_crystallised": false, "strongest_bragg_peak_of_the_cations": 0.253, "barriers_ev": {"electrons": 0.337, "holes": 0.325}, "r2scan_gap_at_one_k_point_ev": 2.219, "largest_force_left_ev_angstrom": 0.083, "structure_from_learned_potential": {"lattice_angstrom": [[9.567, 5.524, 0.0], [-9.567, 5.524, 0.0], [0.0, 0.0, 47.092]], "sites_fractional": [["Ga", 0.0062, 0.5016, 0.5953], ["Ga", 0.1693, 0.8364, 0.5935], ["Ga", 0.005, 0.002, 0.5963], ["Ga", 0.1664, 0.3286, 0.5998], ["Ga", 0.3358, 0.6662, 0.5937], ["Ga", 0.3352, 0.1689, 0.5918], ["Ga", 0.5041, 0.5037, 0.5975], ["Ga", 0.6679, 0.8344, 0.5965], ["Ga", 0.5001, 0.9992, 0.5927], ["Ga", 0.6642, 0.3324, 0.5975], ["Ga", 0.8354, 0.6658, 0.5964], ["Ga", 0.8332, 0.1766, 0.5961], ["N", 0.1699, 0.6679, 0.5809], ["N", 0.3357, 0.0016, 0.5803], ["N", 0.1668, 0.168, 0.5813], ["N", 0.3334, 0.4962, 0.5836], ["N", 0.503, 0.833, 0.5812], ["N", 0.5039, 0.3393, 0.5822], ["N", 0.67, 0.6691, 0.5827], ["N", 0.835, 0.0046, 0.5841], ["N", 0.6648, 0.1691, 0.5816], ["N", 0.8348, 0.4981, 0.5836], ["N", 0.9983, 0.8323, 0.5818], ["N", 0.0061, 0.3355, 0.5827], ["Ga", 0.1668, 0.6664, 0.54], ["Ga", 0.3334, 0.9999, 0.5394], ["Ga", 0.1658, 0.1673, 0.5404], ["Ga", 0.3329, 0.4979, 0.5415], ["Ga", 0.5007, 0.8329, 0.54], ["Ga", 0.5017, 0.3353, 0.5407], ["Ga", 0.667, 0.6668, 0.5411], ["Ga", 0.8337, 0.0007, 0.5416], ["Ga", 0.6671, 0.1679, 0.5404], ["Ga", 0.8334, 0.4997, 0.5413], ["Ga", 0.9991, 0.8332, 0.5405], ["Ga", 0.0018, 0.3336, 0.5411], ["N", 0.0, 0.5, 0.5271], ["N", 0.1667, 0.8333, 0.5271], ["N", 0.0, 0.0, 0.5271], ["N", 0.1667, 0.3333, 0.5271], ["N", 0.3333, 0.6667, 0.5271], ["N", 0.3333, 0.1667, 0.5271], ["N", 0.5, 0.5, 0.5271], ["N", 0.6667, 0.8333, 0.5271], ["N", 0.5, 0.0, 0.5271], ["N", 0.6667, 0.3333, 0.5271], ["N", 0.8333, 0.6667, 0.5271], ["N", 0.8333, 0.1667, 0.5271], ["Ga", 0.0, 0.5, 0.4855], ["Ga", 0.1667, 0.8333, 0.4855], ["Ga", 0.0, 0.0, 0.4855], ["Ga", 0.1667, 0.3333, 0.4855], ["Ga", 0.3333, 0.6667, 0.4855], ["Ga", 0.3333, 0.1667, 0.4855], ["Ga", 0.5, 0.5, 0.4855], ["Ga", 0.6667, 0.8333, 0.4855], ["Ga", 0.5, 0.0, 0.4855], ["Ga", 0.6667, 0.3333, 0.4855], ["Ga", 0.8333, 0.6667, 0.4855], ["Ga", 0.8333, 0.1667, 0.4855], ["N", 0.1667, 0.6667, 0.4719], ["N", 0.3333, 1.0, 0.4719], ["N", 0.1667, 0.1667, 0.4719], ["N", 0.3333, 0.5, 0.4719], ["N", 0.5, 0.8333, 0.4719], ["N", 0.5, 0.3333, 0.4719], ["N", 0.6667, 0.6667, 0.4719], ["N", 0.8333, 1.0, 0.4719], ["N", 0.6667, 0.1667, 0.4719], ["N", 0.8333, 0.5, 0.4719], ["N", 0.0, 0.8333, 0.4719], ["N", 1.0, 0.3333, 0.4719], ["Ga", 0.1667, 0.6667, 0.4303], ["Ga", 0.3333, 1.0, 0.4303], ["Ga", 0.1667, 0.1667, 0.4303], ["Ga", 0.3333, 0.5, 0.4303], ["Ga", 0.5, 0.8333, 0.4303], ["Ga", 0.5, 0.3333, 0.4303], ["Ga", 0.6667, 0.6667, 0.4303], ["Ga", 0.8333, 1.0, 0.4303], ["Ga", 0.6667, 0.1667, 0.4303], ["Ga", 0.8333, 0.5, 0.4303], ["Ga", 0.0, 0.8333, 0.4303], ["Ga", 1.0, 0.3333, 0.4303], ["N", 0.0, 0.5, 0.4168], ["N", 0.1667, 0.8333, 0.4168], ["N", 0.0, 0.0, 0.4168], ["N", 0.1667, 0.3333, 0.4168], ["N", 0.3333, 0.6667, 0.4168], ["N", 0.3333, 0.1667, 0.4168], ["N", 0.5, 0.5, 0.4168], ["N", 0.6667, 0.8333, 0.4168], ["N", 0.5, 0.0, 0.4168], ["N", 0.6667, 0.3333, 0.4168], ["N", 0.8333, 0.6667, 0.4168], ["N", 0.8333, 0.1667, 0.4168], ["Ga", 0.0, 0.5, 0.3752], ["Ga", 0.1667, 0.8333, 0.3752], ["Ga", 0.0, 0.0, 0.3752], ["Ga", 0.1667, 0.3333, 0.3752], ["Ga", 0.3333, 0.6667, 0.3752], ["Ga", 0.3333, 0.1667, 0.3752], ["Ga", 0.5, 0.5, 0.3752], ["Ga", 0.6667, 0.8333, 0.3752], ["Ga", 0.5, 0.0, 0.3752], ["Ga", 0.6667, 0.3333, 0.3752], ["Ga", 0.8333, 0.6667, 0.3752], ["Ga", 0.8333, 0.1667, 0.3752], ["N", 0.1667, 0.6667, 0.3616], ["N", 0.3333, 1.0, 0.3616], ["N", 0.1667, 0.1667, 0.3616], ["N", 0.3333, 0.5, 0.3616], ["N", 0.5, 0.8333, 0.3616], ["N", 0.5, 0.3333, 0.3616], ["N", 0.6667, 0.6667, 0.3616], ["N", 0.8333, 1.0, 0.3616], ["N", 0.6667, 0.1667, 0.3616], ["N", 0.8333, 0.5, 0.3616], ["N", 0.0, 0.8333, 0.3616], ["N", 1.0, 0.3333, 0.3616], ["H", 0.3333, 1.0, 0.3399], ["H", 0.1667, 0.1667, 0.3399], ["H", 0.3333, 0.5, 0.3399], ["H", 0.5, 0.8333, 0.3399], ["H", 0.6667, 0.6667, 0.3399], ["H", 0.6667, 0.1667, 0.3399], ["H", 0.8333, 0.5, 0.3399], ["H", 0.0, 0.8333, 0.3399], ["H", 1.0, 0.3333, 0.3399], ["Ga", 0.0186, 0.4977, 0.9991], ["Ga", 0.1668, 0.8364, 0.0007], ["Ga", 0.9965, 0.0079, 0.996], ["Ga", 0.1739, 0.3555, 0.0019], ["Ga", 0.3189, 0.6521, 0.001], ["Ga", 0.3346, 0.1724, 0.0073], ["Ga", 0.5011, 0.5011, 0.0009], ["Ga", 0.6522, 0.8228, 0.0004], ["Ga", 0.5014, 0.006, 0.9975], ["Ga", 0.6749, 0.3396, 0.0008], ["Ga", 0.8397, 0.6715, 0.9972], ["Ga", 0.8229, 0.16, 0.0001], ["N", 0.1654, 0.6724, 0.0147], ["N", 0.3342, 0.004, 0.0134], ["N", 0.1674, 0.1768, 0.0122], ["N", 0.343, 0.5052, 0.0172], ["N", 0.487, 0.832, 0.0129], ["N", 0.5048, 0.336, 0.0145], ["N", 0.6711, 0.6652, 0.0132], ["N", 0.8244, 0.9934, 0.0124], ["N", 0.663, 0.1668, 0.0142], ["N", 0.8477, 0.507, 0.0119], ["N", 0.0023, 0.8428, 0.0121], ["N", 0.9907, 0.322, 0.0147], ["Ga", 0.1663, 0.667, 0.0557], ["Ga", 0.3341, 0.9986, 0.0557], ["Ga", 0.1642, 0.1674, 0.0552], ["Ga", 0.335, 0.501, 0.057], ["Ga", 0.498, 0.8333, 0.0546], ["Ga", 0.5024, 0.3355, 0.0562], ["Ga", 0.668, 0.6668, 0.0547], ["Ga", 0.8322, 0.9991, 0.0543], ["Ga", 0.6662, 0.1663, 0.0552], ["Ga", 0.8367, 0.5024, 0.0541], ["Ga", 0.9995, 0.8344, 0.0541], ["Ga", 0.9977, 0.3318, 0.0557], ["N", 0.0, 0.5, 0.0687], ["N", 0.1667, 0.8333, 0.0687], ["N", 0.0, 0.0, 0.0687], ["N", 0.1667, 0.3333, 0.0687], ["N", 0.3333, 0.6667, 0.0687], ["N", 0.3333, 0.1667, 0.0687], ["N", 0.5, 0.5, 0.0687], ["N", 0.6667, 0.8333, 0.0687], ["N", 0.5, 0.0, 0.0687], ["N", 0.6667, 0.3333, 0.0687], ["N", 0.8333, 0.6667, 0.0687], ["N", 0.8333, 0.1667, 0.0687], ["Ga", 0.0, 0.5, 0.1103], ["Ga", 0.1667, 0.8333, 0.1103], ["Ga", 0.0, 0.0, 0.1103], ["Ga", 0.1667, 0.3333, 0.1103], ["Ga", 0.3333, 0.6667, 0.1103], ["Ga", 0.3333, 0.1667, 0.1103], ["Ga", 0.5, 0.5, 0.1103], ["Ga", 0.6667, 0.8333, 0.1103], ["Ga", 0.5, 0.0, 0.1103], ["Ga", 0.6667, 0.3333, 0.1103], ["Ga", 0.8333, 0.6667, 0.1103], ["Ga", 0.8333, 0.1667, 0.1103], ["N", 0.1667, 0.6667, 0.1239], ["N", 0.3333, 1.0, 0.1239], ["N", 0.1667, 0.1667, 0.1239], ["N", 0.3333, 0.5, 0.1239], ["N", 0.5, 0.8333, 0.1239], ["N", 0.5, 0.3333, 0.1239], ["N", 0.6667, 0.6667, 0.1239], ["N", 0.8333, 1.0, 0.1239], ["N", 0.6667, 0.1667, 0.1239], ["N", 0.8333, 0.5, 0.1239], ["N", 0.0, 0.8333, 0.1239], ["N", 1.0, 0.3333, 0.1239], ["Ga", 0.1667, 0.6667, 0.1655], ["Ga", 0.3333, 1.0, 0.1655], ["Ga", 0.1667, 0.1667, 0.1655], ["Ga", 0.3333, 0.5, 0.1655], ["Ga", 0.5, 0.8333, 0.1655], ["Ga", 0.5, 0.3333, 0.1655], ["Ga", 0.6667, 0.6667, 0.1655], ["Ga", 0.8333, 1.0, 0.1655], ["Ga", 0.6667, 0.1667, 0.1655], ["Ga", 0.8333, 0.5, 0.1655], ["Ga", 0.0, 0.8333, 0.1655], ["Ga", 1.0, 0.3333, 0.1655], ["N", 0.0, 0.5, 0.179], ["N", 0.1667, 0.8333, 0.179], ["N", 0.0, 0.0, 0.179], ["N", 0.1667, 0.3333, 0.179], ["N", 0.3333, 0.6667, 0.179], ["N", 0.3333, 0.1667, 0.179], ["N", 0.5, 0.5, 0.179], ["N", 0.6667, 0.8333, 0.179], ["N", 0.5, 0.0, 0.179], ["N", 0.6667, 0.3333, 0.179], ["N", 0.8333, 0.6667, 0.179], ["N", 0.8333, 0.1667, 0.179], ["Ga", 0.0, 0.5, 0.2206], ["Ga", 0.1667, 0.8333, 0.2206], ["Ga", 0.0, 0.0, 0.2206], ["Ga", 0.1667, 0.3333, 0.2206], ["Ga", 0.3333, 0.6667, 0.2206], ["Ga", 0.3333, 0.1667, 0.2206], ["Ga", 0.5, 0.5, 0.2206], ["Ga", 0.6667, 0.8333, 0.2206], ["Ga", 0.5, 0.0, 0.2206], ["Ga", 0.6667, 0.3333, 0.2206], ["Ga", 0.8333, 0.6667, 0.2206], ["Ga", 0.8333, 0.1667, 0.2206], ["N", 0.1667, 0.6667, 0.2342], ["N", 0.3333, 1.0, 0.2342], ["N", 0.1667, 0.1667, 0.2342], ["N", 0.3333, 0.5, 0.2342], ["N", 0.5, 0.8333, 0.2342], ["N", 0.5, 0.3333, 0.2342], ["N", 0.6667, 0.6667, 0.2342], ["N", 0.8333, 1.0, 0.2342], ["N", 0.6667, 0.1667, 0.2342], ["N", 0.8333, 0.5, 0.2342], ["N", 0.0, 0.8333, 0.2342], ["N", 1.0, 0.3333, 0.2342], ["H", 0.3333, 1.0, 0.2559], ["H", 0.1667, 0.1667, 0.2559], ["H", 0.3333, 0.5, 0.2559], ["H", 0.5, 0.8333, 0.2559], ["H", 0.6667, 0.6667, 0.2559], ["H", 0.6667, 0.1667, 0.2559], ["H", 0.8333, 0.5, 0.2559], ["H", 0.0, 0.8333, 0.2559], ["H", 1.0, 0.3333, 0.2559], ["O", 0.5838, 0.7829, 0.9638], ["N", 0.8554, 0.5372, 0.8347], ["Ti", 0.0094, 0.4504, 0.8927], ["La", 0.7364, 0.1749, 0.73], ["O", 0.1637, 0.4684, 0.9078], ["N", 0.1686, 0.4446, 0.779], ["Ti", 0.6599, 0.0377, 0.8058], ["Ti", 0.4072, 0.9202, 0.766], ["La", 0.6453, 0.5106, 0.9311], ["La", 0.8537, 0.0613, 0.6591], ["La", 0.3824, 0.5852, 0.9322], ["O", 0.0777, 0.5804, 0.7297], ["Ti", 0.7962, 0.7223, 0.7133], ["O", 0.7765, 0.857, 0.7371], ["O", 0.8051, 0.1616, 0.9596], ["N", 0.0043, 0.0414, 0.9566], ["N", 0.6828, 0.3577, 0.9614], ["N", 0.7794, 0.5409, 0.7183], ["O", 0.5836, 0.2553, 0.9068], ["O", 0.6211, 0.7236, 0.91], ["O", 0.8483, 0.6912, 0.9578], ["La", 0.0333, 0.2585, 0.94], ["O", 0.2644, 0.0054, 0.9144], ["O", 0.4667, 0.9896, 0.8048], ["La", 0.8353, 0.4659, 0.6655], ["La", 0.6696, 0.7589, 0.8633], ["La", 0.9875, 0.4501, 0.8091], ["O", 0.4146, 0.41, 0.907], ["O", 0.7842, 0.0276, 0.8816], ["N", 0.174, 0.3038, 0.6403], ["O", 0.3432, 0.1669, 0.631], ["N", 0.032, 0.0059, 0.6363], ["O", 0.4514, 0.7255, 0.8562], ["La", 0.5292, 0.7786, 0.7223], ["Ti", 0.9085, 0.5526, 0.7456], ["La", 0.2085, 0.8301, 0.7133], ["O", 0.8242, 0.6551, 0.637], ["O", 0.9084, 0.1594, 0.7059], ["N", 0.8864, 0.8289, 0.7985], ["Ti", 0.5018, 0.8499, 0.6535], ["Ti", 0.9524, 0.1606, 0.8677], ["La", 0.4838, 0.1459, 0.665], ["N", 0.348, 0.7355, 0.7593], ["O", 0.1892, 0.8425, 0.9609], ["O", 0.192, 0.0209, 0.8212], ["O", 0.328, 0.5206, 0.722], ["O", 0.3385, 0.7595, 0.6812], ["N", 0.6528, 0.8277, 0.6382], ["Ti", 0.5133, 0.4063, 0.8058], ["Ti", 0.0458, 0.8564, 0.7703], ["O", 0.4979, 0.984, 0.6327], ["O", 0.0751, 0.0443, 0.7644], ["Ti", 0.9072, 0.6499, 0.8666], ["O", 0.4695, 0.9955, 0.7314], ["N", 0.1712, 0.9986, 0.6836], ["O", 0.758, 0.212, 0.8193], ["O", 0.6496, 0.3286, 0.6369], ["Ti", 0.001, 0.9426, 0.8296], ["Ti", 0.3459, 0.9327, 0.9377], ["O", 0.9704, 0.6492, 0.7821], ["La", 0.5259, 0.4003, 0.724], ["N", 0.9889, 0.7983, 0.735], ["N", 0.1727, 0.4891, 0.9725], ["N", 0.9434, 0.8364, 0.862], ["Ti", 0.7989, 0.6192, 0.8056], ["Ti", 0.2148, 0.5479, 0.7466], ["La", 0.186, 0.2473, 0.7915], ["O", 0.8258, 0.2085, 0.6341], ["O", 0.0015, 0.1108, 0.8325], ["O", 0.4105, 0.314, 0.7729], ["O", 0.6107, 0.957, 0.6838], ["Ti", 0.7297, 0.8518, 0.7779], ["Ti", 0.1757, 0.6919, 0.65], ["Ti", 0.0394, 0.8648, 0.6582], ["O", 0.3409, 0.6778, 0.6336], ["O", 0.3944, 0.8178, 0.9178], ["O", 0.3517, 0.2898, 0.6847], ["La", 0.3857, 0.6373, 0.8093], ["N", 0.5142, 0.0445, 0.9564], ["N", 0.1715, 0.8328, 0.633], ["O", 0.8639, 0.3322, 0.9156], ["O", 0.6343, 0.5921, 0.8245], ["O", 0.0312, 0.5228, 0.635], ["N", 0.6745, 0.9974, 0.7685], ["O", 0.8541, 0.3769, 0.7582], ["O", 0.1939, 0.6394, 0.829], ["La", 0.6614, 0.9355, 0.9301], ["O", 0.0507, 0.6896, 0.6779], ["O", 0.6836, 0.8934, 0.8175], ["N", 0.8675, 0.8282, 0.681], ["O", 0.0442, 0.6372, 0.8877], ["O", 0.2379, 0.9137, 0.7659], ["La", 0.7005, 0.302, 0.8622], ["O", 0.7462, 0.5506, 0.8848], ["Ti", 0.6773, 0.2306, 0.9393], ["La", 0.2885, 0.7759, 0.8691], ["La", 0.018, 0.8785, 0.9315], ["O", 0.5268, 0.535, 0.637], ["O", 0.3604, 0.4178, 0.8196], ["La", 0.3354, 0.2139, 0.8878], ["Ti", 0.686, 0.6896, 0.656], ["O", 0.6324, 0.275, 0.6998], ["O", 0.6837, 0.4839, 0.7813], ["O", 0.0815, 0.1735, 0.8938], ["O", 0.5779, 0.6941, 0.7719], ["O", 0.4654, 0.4796, 0.963], ["N", 0.496, 0.2662, 0.8318], ["La", 0.3383, 0.4893, 0.6687], ["La", 0.0243, 0.0392, 0.7179], ["N", 0.6006, 0.631, 0.6937], ["Ti", 0.3828, 0.078, 0.8257], ["Ti", 0.2095, 0.1645, 0.6535], ["N", 0.9598, 0.3345, 0.8612], ["O", 0.3955, 0.0226, 0.8598]]}, "structure_after_r2scan": {"lattice_angstrom": [[9.567, 5.524, 0.0], [-9.567, 5.524, 0.0], [0.0, 0.0, 47.092]], "sites_fractional": [["Ga", 0.0048, 0.4993, 0.5952], ["Ga", 0.1685, 0.8343, 0.594], ["Ga", 0.0045, 0.9994, 0.5965], ["Ga", 0.1657, 0.3266, 0.5996], ["Ga", 0.3348, 0.6645, 0.5937], ["Ga", 0.3345, 0.167, 0.592], ["Ga", 0.5033, 0.5021, 0.5971], ["Ga", 0.6664, 0.8323, 0.5966], ["Ga", 0.4993, 0.9977, 0.5928], ["Ga", 0.6627, 0.3301, 0.5975], ["Ga", 0.8343, 0.6638, 0.5963], ["Ga", 0.8325, 0.1751, 0.5961], ["N", 0.1689, 0.666, 0.581], ["N", 0.3349, 0.9999, 0.5804], ["N", 0.1663, 0.166, 0.5813], ["N", 0.3328, 0.4949, 0.5834], ["N", 0.502, 0.8316, 0.5812], ["N", 0.5028, 0.3374, 0.5821], ["N", 0.6696, 0.6679, 0.5825], ["N", 0.8345, 0.003, 0.5842], ["N", 0.6641, 0.1674, 0.5816], ["N", 0.8336, 0.4961, 0.5834], ["N", 0.998, 0.8303, 0.5818], ["N", 0.0052, 0.3337, 0.5826], ["Ga", 0.1668, 0.6664, 0.5401], ["Ga", 0.3333, 0.9997, 0.5396], ["Ga", 0.1657, 0.1671, 0.5405], ["Ga", 0.3327, 0.4978, 0.5415], ["Ga", 0.5007, 0.8329, 0.5401], ["Ga", 0.5015, 0.335, 0.5407], ["Ga", 0.6671, 0.6669, 0.5411], ["Ga", 0.8336, 0.0005, 0.5418], ["Ga", 0.6669, 0.1677, 0.5405], ["Ga", 0.8332, 0.4994, 0.5414], ["Ga", 0.9991, 0.833, 0.5407], ["Ga", 0.0017, 0.3334, 0.5412], ["N", 0.0, 0.5, 0.5271], ["N", 0.1667, 0.8333, 0.5271], ["N", 0.0, 0.0, 0.5271], ["N", 0.1667, 0.3333, 0.5271], ["N", 0.3333, 0.6667, 0.5271], ["N", 0.3333, 0.1667, 0.5271], ["N", 0.5, 0.5, 0.5271], ["N", 0.6667, 0.8333, 0.5271], ["N", 0.5, 0.0, 0.5271], ["N", 0.6667, 0.3333, 0.5271], ["N", 0.8333, 0.6667, 0.5271], ["N", 0.8333, 0.1667, 0.5271], ["Ga", 0.0, 0.5, 0.4855], ["Ga", 0.1667, 0.8333, 0.4855], ["Ga", 0.0, 0.0, 0.4855], ["Ga", 0.1667, 0.3333, 0.4855], ["Ga", 0.3333, 0.6667, 0.4855], ["Ga", 0.3333, 0.1667, 0.4855], ["Ga", 0.5, 0.5, 0.4855], ["Ga", 0.6667, 0.8333, 0.4855], ["Ga", 0.5, 0.0, 0.4855], ["Ga", 0.6667, 0.3333, 0.4855], ["Ga", 0.8333, 0.6667, 0.4855], ["Ga", 0.8333, 0.1667, 0.4855], ["N", 0.1667, 0.6667, 0.4719], ["N", 0.3333, 1.0, 0.4719], ["N", 0.1667, 0.1667, 0.4719], ["N", 0.3333, 0.5, 0.4719], ["N", 0.5, 0.8333, 0.4719], ["N", 0.5, 0.3333, 0.4719], ["N", 0.6667, 0.6667, 0.4719], ["N", 0.8333, 1.0, 0.4719], ["N", 0.6667, 0.1667, 0.4719], ["N", 0.8333, 0.5, 0.4719], ["N", 0.0, 0.8333, 0.4719], ["N", 1.0, 0.3333, 0.4719], ["Ga", 0.1667, 0.6667, 0.4303], ["Ga", 0.3333, 1.0, 0.4303], ["Ga", 0.1667, 0.1667, 0.4303], ["Ga", 0.3333, 0.5, 0.4303], ["Ga", 0.5, 0.8333, 0.4303], ["Ga", 0.5, 0.3333, 0.4303], ["Ga", 0.6667, 0.6667, 0.4303], ["Ga", 0.8333, 1.0, 0.4303], ["Ga", 0.6667, 0.1667, 0.4303], ["Ga", 0.8333, 0.5, 0.4303], ["Ga", 0.0, 0.8333, 0.4303], ["Ga", 1.0, 0.3333, 0.4303], ["N", 0.0, 0.5, 0.4168], ["N", 0.1667, 0.8333, 0.4168], ["N", 0.0, 0.0, 0.4168], ["N", 0.1667, 0.3333, 0.4168], ["N", 0.3333, 0.6667, 0.4168], ["N", 0.3333, 0.1667, 0.4168], ["N", 0.5, 0.5, 0.4168], ["N", 0.6667, 0.8333, 0.4168], ["N", 0.5, 0.0, 0.4168], ["N", 0.6667, 0.3333, 0.4168], ["N", 0.8333, 0.6667, 0.4168], ["N", 0.8333, 0.1667, 0.4168], ["Ga", 0.0, 0.5, 0.3752], ["Ga", 0.1667, 0.8333, 0.3752], ["Ga", 0.0, 0.0, 0.3752], ["Ga", 0.1667, 0.3333, 0.3752], ["Ga", 0.3333, 0.6667, 0.3752], ["Ga", 0.3333, 0.1667, 0.3752], ["Ga", 0.5, 0.5, 0.3752], ["Ga", 0.6667, 0.8333, 0.3752], ["Ga", 0.5, 0.0, 0.3752], ["Ga", 0.6667, 0.3333, 0.3752], ["Ga", 0.8333, 0.6667, 0.3752], ["Ga", 0.8333, 0.1667, 0.3752], ["N", 0.1667, 0.6667, 0.3616], ["N", 0.3333, 1.0, 0.3616], ["N", 0.1667, 0.1667, 0.3616], ["N", 0.3333, 0.5, 0.3616], ["N", 0.5, 0.8333, 0.3616], ["N", 0.5, 0.3333, 0.3616], ["N", 0.6667, 0.6667, 0.3616], ["N", 0.8333, 1.0, 0.3616], ["N", 0.6667, 0.1667, 0.3616], ["N", 0.8333, 0.5, 0.3616], ["N", 0.0, 0.8333, 0.3616], ["N", 1.0, 0.3333, 0.3616], ["H", 0.3333, 1.0, 0.3399], ["H", 0.1667, 0.1667, 0.3399], ["H", 0.3333, 0.5, 0.3399], ["H", 0.5, 0.8333, 0.3399], ["H", 0.6667, 0.6667, 0.3399], ["H", 0.6667, 0.1667, 0.3399], ["H", 0.8333, 0.5, 0.3399], ["H", 0.0, 0.8333, 0.3399], ["H", 1.0, 0.3333, 0.3399], ["Ga", 0.0175, 0.496, 0.9986], ["Ga", 0.1657, 0.834, 0.0008], ["Ga", 0.9949, 0.0049, 0.9961], ["Ga", 0.1725, 0.3543, 0.0018], ["Ga", 0.319, 0.6512, 0.0006], ["Ga", 0.3337, 0.1718, 0.0066], ["Ga", 0.4996, 0.4998, 0.0007], ["Ga", 0.6503, 0.8211, 0.0002], ["Ga", 0.4994, 0.004, 0.9974], ["Ga", 0.6736, 0.3376, 0.0006], ["Ga", 0.837, 0.6685, 0.9972], ["Ga", 0.8213, 0.1573, 0.0001], ["N", 0.1647, 0.6697, 0.0147], ["N", 0.3326, 0.0028, 0.0133], ["N", 0.1662, 0.1756, 0.0122], ["N", 0.3419, 0.5042, 0.0171], ["N", 0.4864, 0.8313, 0.0131], ["N", 0.5041, 0.335, 0.0144], ["N", 0.6692, 0.6639, 0.0133], ["N", 0.8229, 0.9913, 0.0125], ["N", 0.662, 0.1652, 0.0141], ["N", 0.8464, 0.5052, 0.012], ["N", 0.0008, 0.8399, 0.012], ["N", 0.9894, 0.3208, 0.0146], ["Ga", 0.1663, 0.6666, 0.0556], ["Ga", 0.3341, 0.9987, 0.0554], ["Ga", 0.1642, 0.1675, 0.055], ["Ga", 0.335, 0.5011, 0.0569], ["Ga", 0.4977, 0.8332, 0.0545], ["Ga", 0.5023, 0.3354, 0.0559], ["Ga", 0.6677, 0.6666, 0.0546], ["Ga", 0.8319, 0.9987, 0.0542], ["Ga", 0.666, 0.1661, 0.0551], ["Ga", 0.8367, 0.5022, 0.0539], ["Ga", 0.9991, 0.834, 0.0539], ["Ga", 0.9974, 0.3317, 0.0555], ["N", 0.0, 0.5, 0.0687], ["N", 0.1667, 0.8333, 0.0687], ["N", 0.0, 0.0, 0.0687], ["N", 0.1667, 0.3333, 0.0687], ["N", 0.3333, 0.6667, 0.0687], ["N", 0.3333, 0.1667, 0.0687], ["N", 0.5, 0.5, 0.0687], ["N", 0.6667, 0.8333, 0.0687], ["N", 0.5, 0.0, 0.0687], ["N", 0.6667, 0.3333, 0.0687], ["N", 0.8333, 0.6667, 0.0687], ["N", 0.8333, 0.1667, 0.0687], ["Ga", 0.0, 0.5, 0.1103], ["Ga", 0.1667, 0.8333, 0.1103], ["Ga", 0.0, 0.0, 0.1103], ["Ga", 0.1667, 0.3333, 0.1103], ["Ga", 0.3333, 0.6667, 0.1103], ["Ga", 0.3333, 0.1667, 0.1103], ["Ga", 0.5, 0.5, 0.1103], ["Ga", 0.6667, 0.8333, 0.1103], ["Ga", 0.5, 0.0, 0.1103], ["Ga", 0.6667, 0.3333, 0.1103], ["Ga", 0.8333, 0.6667, 0.1103], ["Ga", 0.8333, 0.1667, 0.1103], ["N", 0.1667, 0.6667, 0.1239], ["N", 0.3333, 1.0, 0.1239], ["N", 0.1667, 0.1667, 0.1239], ["N", 0.3333, 0.5, 0.1239], ["N", 0.5, 0.8333, 0.1239], ["N", 0.5, 0.3333, 0.1239], ["N", 0.6667, 0.6667, 0.1239], ["N", 0.8333, 1.0, 0.1239], ["N", 0.6667, 0.1667, 0.1239], ["N", 0.8333, 0.5, 0.1239], ["N", 0.0, 0.8333, 0.1239], ["N", 1.0, 0.3333, 0.1239], ["Ga", 0.1667, 0.6667, 0.1655], ["Ga", 0.3333, 1.0, 0.1655], ["Ga", 0.1667, 0.1667, 0.1655], ["Ga", 0.3333, 0.5, 0.1655], ["Ga", 0.5, 0.8333, 0.1655], ["Ga", 0.5, 0.3333, 0.1655], ["Ga", 0.6667, 0.6667, 0.1655], ["Ga", 0.8333, 1.0, 0.1655], ["Ga", 0.6667, 0.1667, 0.1655], ["Ga", 0.8333, 0.5, 0.1655], ["Ga", 0.0, 0.8333, 0.1655], ["Ga", 1.0, 0.3333, 0.1655], ["N", 0.0, 0.5, 0.179], ["N", 0.1667, 0.8333, 0.179], ["N", 0.0, 0.0, 0.179], ["N", 0.1667, 0.3333, 0.179], ["N", 0.3333, 0.6667, 0.179], ["N", 0.3333, 0.1667, 0.179], ["N", 0.5, 0.5, 0.179], ["N", 0.6667, 0.8333, 0.179], ["N", 0.5, 0.0, 0.179], ["N", 0.6667, 0.3333, 0.179], ["N", 0.8333, 0.6667, 0.179], ["N", 0.8333, 0.1667, 0.179], ["Ga", 0.0, 0.5, 0.2206], ["Ga", 0.1667, 0.8333, 0.2206], ["Ga", 0.0, 0.0, 0.2206], ["Ga", 0.1667, 0.3333, 0.2206], ["Ga", 0.3333, 0.6667, 0.2206], ["Ga", 0.3333, 0.1667, 0.2206], ["Ga", 0.5, 0.5, 0.2206], ["Ga", 0.6667, 0.8333, 0.2206], ["Ga", 0.5, 0.0, 0.2206], ["Ga", 0.6667, 0.3333, 0.2206], ["Ga", 0.8333, 0.6667, 0.2206], ["Ga", 0.8333, 0.1667, 0.2206], ["N", 0.1667, 0.6667, 0.2342], ["N", 0.3333, 1.0, 0.2342], ["N", 0.1667, 0.1667, 0.2342], ["N", 0.3333, 0.5, 0.2342], ["N", 0.5, 0.8333, 0.2342], ["N", 0.5, 0.3333, 0.2342], ["N", 0.6667, 0.6667, 0.2342], ["N", 0.8333, 1.0, 0.2342], ["N", 0.6667, 0.1667, 0.2342], ["N", 0.8333, 0.5, 0.2342], ["N", 0.0, 0.8333, 0.2342], ["N", 1.0, 0.3333, 0.2342], ["H", 0.3333, 1.0, 0.2559], ["H", 0.1667, 0.1667, 0.2559], ["H", 0.3333, 0.5, 0.2559], ["H", 0.5, 0.8333, 0.2559], ["H", 0.6667, 0.6667, 0.2559], ["H", 0.6667, 0.1667, 0.2559], ["H", 0.8333, 0.5, 0.2559], ["H", 0.0, 0.8333, 0.2559], ["H", 1.0, 0.3333, 0.2559], ["O", 0.5761, 0.7762, 0.9642], ["N", 0.8398, 0.5227, 0.8339], ["Ti", 0.9992, 0.4393, 0.8921], ["La", 0.7195, 0.1535, 0.7288], ["O", 0.1585, 0.4619, 0.9056], ["N", 0.1553, 0.4286, 0.7781], ["Ti", 0.6366, 0.0116, 0.8068], ["Ti", 0.3982, 0.9024, 0.7662], ["La", 0.6347, 0.4965, 0.9306], ["La", 0.8497, 0.0547, 0.659], ["La", 0.3727, 0.5745, 0.9317], ["O", 0.0675, 0.5658, 0.7286], ["Ti", 0.7889, 0.715, 0.7131], ["O", 0.7644, 0.8475, 0.7371], ["O", 0.7995, 0.1506, 0.9598], ["N", 0.0034, 0.0349, 0.9567], ["N", 0.6818, 0.3527, 0.9613], ["N", 0.7711, 0.5335, 0.7177], ["O", 0.5869, 0.2429, 0.9068], ["O", 0.609, 0.7097, 0.9106], ["O", 0.8408, 0.6824, 0.958], ["La", 0.0285, 0.2495, 0.9395], ["O", 0.2557, 0.0026, 0.9155], ["O", 0.4409, 0.9529, 0.8071], ["La", 0.83, 0.4568, 0.6652], ["La", 0.6522, 0.7346, 0.8633], ["La", 0.9741, 0.4357, 0.8086], ["O", 0.4013, 0.3936, 0.9073], ["O", 0.7649, 0.0098, 0.8812], ["N", 0.171, 0.2982, 0.6401], ["O", 0.3382, 0.1611, 0.631], ["N", 0.0291, 0.9997, 0.6364], ["O", 0.4363, 0.7053, 0.8556], ["La", 0.5167, 0.7664, 0.7217], ["Ti", 0.8976, 0.5365, 0.7447], ["La", 0.2006, 0.8194, 0.7139], ["O", 0.8232, 0.6529, 0.6366], ["O", 0.9012, 0.1474, 0.706], ["N", 0.8661, 0.805, 0.7974], ["Ti", 0.4991, 0.8466, 0.6535], ["Ti", 0.9318, 0.1436, 0.8668], ["La", 0.4761, 0.1376, 0.6656], ["N", 0.3346, 0.7181, 0.7583], ["O", 0.186, 0.8347, 0.9612], ["O", 0.169, 0.0026, 0.8201], ["O", 0.3218, 0.5099, 0.7207], ["O", 0.3358, 0.7504, 0.6815], ["N", 0.6504, 0.8248, 0.6381], ["Ti", 0.4944, 0.3841, 0.8043], ["Ti", 0.034, 0.8386, 0.7705], ["O", 0.4947, 0.9805, 0.6326], ["O", 0.0571, 0.0245, 0.7654], ["Ti", 0.8938, 0.6373, 0.8657], ["O", 0.4521, 0.9784, 0.7311], ["N", 0.1664, 0.9912, 0.6839], ["O", 0.7384, 0.1871, 0.8197], ["O", 0.6457, 0.3231, 0.6368], ["Ti", 0.9781, 0.9255, 0.8281], ["Ti", 0.3398, 0.9278, 0.9376], ["O", 0.9528, 0.629, 0.7813], ["La", 0.519, 0.3928, 0.725], ["N", 0.9805, 0.788, 0.7348], ["N", 0.1716, 0.4857, 0.9719], ["N", 0.9247, 0.8203, 0.8605], ["Ti", 0.779, 0.598, 0.8044], ["Ti", 0.2037, 0.5321, 0.7454], ["La", 0.1684, 0.2292, 0.7918], ["O", 0.8245, 0.2038, 0.6342], ["O", 0.979, 0.0945, 0.8315], ["O", 0.3909, 0.2993, 0.7711], ["O", 0.6055, 0.9571, 0.6837], ["Ti", 0.7126, 0.8323, 0.7776], ["Ti", 0.1724, 0.6852, 0.6502], ["Ti", 0.0354, 0.8584, 0.6587], ["O", 0.3385, 0.6733, 0.6334], ["O", 0.3846, 0.8102, 0.9175], ["O", 0.347, 0.2803, 0.6844], ["La", 0.37, 0.6161, 0.8088], ["N", 0.5088, 0.0383, 0.9565], ["N", 0.171, 0.8278, 0.6334], ["O", 0.8669, 0.326, 0.9174], ["O", 0.6144, 0.5694, 0.8233], ["O", 0.0286, 0.5175, 0.6347], ["N", 0.641, 0.9721, 0.7689], ["O", 0.839, 0.3592, 0.7561], ["O", 0.1775, 0.617, 0.8291], ["La", 0.6508, 0.9243, 0.9296], ["O", 0.0457, 0.6824, 0.6774], ["O", 0.6715, 0.8727, 0.8173], ["N", 0.8627, 0.8211, 0.6808], ["O", 0.0303, 0.625, 0.8873], ["O", 0.227, 0.8969, 0.7669], ["La", 0.6813, 0.2862, 0.8604], ["O", 0.7313, 0.545, 0.884], ["Ti", 0.6759, 0.2232, 0.9397], ["La", 0.2759, 0.7561, 0.8688], ["La", 0.0084, 0.8666, 0.9318], ["O", 0.5255, 0.5324, 0.6363], ["O", 0.3421, 0.3947, 0.8196], ["La", 0.3095, 0.1984, 0.8865], ["Ti", 0.6841, 0.6853, 0.6557], ["O", 0.628, 0.2655, 0.6998], ["O", 0.6632, 0.4611, 0.7798], ["O", 0.0645, 0.1598, 0.8928], ["O", 0.5632, 0.6743, 0.7709], ["O", 0.461, 0.4728, 0.963], ["N", 0.4779, 0.2399, 0.8291], ["La", 0.3387, 0.4848, 0.6683], ["La", 0.0176, 0.0299, 0.7187], ["N", 0.5968, 0.6246, 0.6928], ["Ti", 0.3575, 0.0507, 0.8253], ["Ti", 0.2049, 0.1591, 0.6536], ["N", 0.9404, 0.3183, 0.861], ["O", 0.3643, 0.0026, 0.8604]]}, "definitions": "The barrier for holes is the channel's valence edge less the insulator's, and that for electrons is the insulator's conduction edge less the channel's. By our own rule, the glass's valence edge passes over one filled level for every 20 anions, which in oxides usually puts it 0.2 to 0.7 eV under the highest, and with nitrogen can put it further. Its conduction edge passes over up to as many empty levels that are spread over fewer than ten atoms.", "run_times": ["r²SCAN and HSE06 on the channel's crystal (4 atoms): 11 s on 16 vCPUs (Intel Xeon).", "melt, quench and vibrations of the glass with PET-MAD, 6 runs (101 atoms): 1,423 to 3,233 s each on 4 vCPUs (AMD EPYC).", "r²SCAN relaxation of the glass in the DFT code, 6 runs (101 atoms): 284 to 689 s each on 16 vCPUs (AMD EPYC, Intel Xeon).", "levels of the glass in the DFT code, once with HSE06 and twice with dielectric-dependent PBE0, 6 runs (101 atoms): 313 to 1,144 s each on 16 vCPUs (AMD EPYC, Intel Xeon).", "melt and quench of the insulator on the channel with PET-MAD, 10 runs (282 atoms): 1,027 to 2,028 s each on 16 vCPUs (AMD EPYC).", "r²SCAN relaxation of the stack in the DFT code, 10 runs (372 atoms): 540 to 810 s each on 16 vCPUs (AMD EPYC, Intel Xeon)."]}